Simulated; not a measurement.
{"formula": "MnTiO4", "space_group": "P2_1/c", "property": "band gap", "method": {"name": "HSE06, without phonons or spin–orbit coupling", "program": "dft", "known_error": "In our tests on 44 magnetic insulators of 3d metals, HSE06 missed the measured gap, mostly an edge of absorption, by 0.7 eV on average, and was usually too wide."}, "notes": ["Whether the gap is direct is judged in the zone of the magnetic cell, which is twice as large as the crystal's primitive cell and folds its bands.", "The remaining notes are on the crystal's structure and ground state.", "r²SCAN+U can choose the wrong magnetic order, or give one to a crystal that really has none."], "values": {"band_gap_eV": 2.39, "gap_type": "direct", "least_direct_gap_eV": 2.39, "sizes_of_the_largest_moments_within_atomic_spheres_μB": {"Mn": 2.58}}, "structure": {"cell": {"a": 5.368, "b": 4.506, "c": 5.353, "beta": 113.8}, "sites": [["Mn", "2a", 0, 0, 0], ["Ti", "2d", 0.5, 0, 0.5], ["O", "4e", 0.1473, 0.2012, 0.3433], ["O", "4e", 0.3423, 0.6856, 0.6452]], "relaxed_in": "r²SCAN+U (U = 1.7 eV on Mn and 1.4 eV on Ti)", "starting_structure": "a calculated one from the Alexandria database"}, "ground_state": {"method": "r²SCAN+U", "program": "dft", "energy_above_hull_meV_per_atom": 18, "band_gap_eV": 1.37, "magnetic_order": "antiferromagnetic"}, "run_times": {"this_property": ["HSE06 single point with band energies (24 atoms, 32 k-points, bands at 5 k-points, spin-polarised): 44 s on 16 vCPUs (AMD EPYC)."]}}